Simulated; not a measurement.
{"formula": "NpHAt2", "space_group": "R3m", "property": "electric field gradients and quadrupole couplings", "method": {"name": "r²SCAN+rVV10", "program": "dft", "known_error": "In our tests on 74 crystals, none a known magnet or with a U, 83 quadrupole couplings lay typically 10% from the measured ones, but small ones can be far off, and in four salts with nearly degenerate d orbitals Fe's Mössbauer splittings were mostly 1.6 to 3 times too large."}, "notes": ["The gradients are for atoms at rest. Vzz is the tensor's principal value of largest size. A coupling is the size of eQVzz/h, for the isotope's tabulated quadrupole moment Q (Stone, IAEA, INDC(NDS)-0833, 2021). A site's number counts its element's sites in the structure's order.", "Spin–orbit coupling is left out, which can move the gradients at and beside Np and At. In our tests it moved some heavy elements' by next to nothing, and Bi's in Bi₂Se₃ by over half.", "We haven't compared a gradient at At1 and At2 with measurement, so the known error doesn't cover it.", "The gradients are those of the magnetic state, whose order, uneven filling of the orbitals or slight distortion can give a site a gradient or an asymmetry that the structure's symmetry forbids. Where it makes a site's atoms differ, the largest is given. An NQR line leaves out the hyperfine field of that order, which would split it.", "Our tests had no ²H.", "The remaining notes are on the crystal's structure and ground state.", "Nearly all the compounds of At from which the hull is built are copies of like elements' compounds, so a missing competing phase is likelier than usual.", "Spin–orbit coupling, left out unless a result names it, is strong in At. In our r²SCAN tests it raised four astatides' formation energies by 0.2 eV per At atom, lowered KAtF₄'s by as much, and narrowed the astatides' gaps by up to 0.9 eV.", "A partly filled 5f shell has several states in r²SCAN, and a calculation can end in one that is up to 0.1 eV per atom above the lowest, with another gap and another ranking of the magnetic orders.", "The ground state's moments on neptunium are the spins alone, without the orbital moments that spin–orbit coupling brings. The real moments on neptunium, and their order, may be quite different, or they may vanish.", "r²SCAN puts the filled 5f levels of neptunium too high and the empty ones too low, so the real gap may be much wider than r²SCAN's.", "With spin–orbit coupling a gap in r²SCAN+rVV10 is usually too narrow, so it needn't be nearer the real one than the gap without.", "r²SCAN+rVV10 can choose the wrong magnetic order, or give one to a crystal that really has none."], "caution": "The crystal's structure or ground state is in some doubt; see the notes after the results.", "values": {"sites": {"Np": {"Vzz_1e21_V_per_m2": null}, "H": {"Vzz_1e21_V_per_m2": -0.36, "asymmetry": 0.05, "Vzz_axis": "along c", "isotope": "2H", "quadrupole_coupling_size_MHz": 0.025, "highest_NQR_line_MHz": 0.019}, "At1": {"Vzz_1e21_V_per_m2": 24.6, "asymmetry": 0.02}, "At2": {"Vzz_1e21_V_per_m2": 26.2, "asymmetry": 0.01}}}, "structure": {"cell": {"a": 4.15, "c": 24.022}, "sites": [["Np", "3a", 0, 0, 0], ["H", "3a", 0, 0, 0.3321], ["At", "3a", 0, 0, 0.5726], ["At", "3a", 0, 0, 0.7608]], "relaxed_in": "r²SCAN+rVV10", "starting_structure": "a guess, made by putting other elements into another crystal's structure, with its cell estimated from like compounds, by learned potentials and a fit to DFT's volumes"}, "ground_state": {"method": "r²SCAN+rVV10", "program": "dft", "energy_above_hull_meV_per_atom": 0, "magnetic_order": "antiferromagnetic", "kind_of_order_is_decided_in_this_method": false}, "notes_on_the_results": {"notes": ["In 10²¹ V/m², Vzz comes out as +12.5 (asymmetry 0.07) at Np. That isn't given as a value, since the f shell may be partly filled, and this calculation can't be relied on for which of its orbitals are filled.", "The remaining notes are on the crystal's structure and ground state.", "The crystal's relaxation began in space group Cm with 4 atoms in the primitive cell, and ended within 0.03 Å of the higher symmetry of space group R3m.", "The ground state's band edges weren't searched for again with spin–orbit coupling, so its gap with that may be too wide.", "Its orders lie further apart than couplings of spins could put them, mostly by their fillings of the 5f orbitals, so the order is in doubt."]}, "run_times": {"this_property": ["r²SCAN+rVV10 single point with electric field gradients (16 atoms, 108 k-points, spin-polarised): 20 min on 16 vCPUs (AMD EPYC)."]}}